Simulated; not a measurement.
{"material": "P4/mmm Ba₂Nb₅O₉(001) on Pm-3m NdB₆(111)", "family": "joints between two conductors", "design": {"substrate": "NdB6", "film": "Ba2Nb5O9", "fit": 1}, "method": "One abrupt interface between two stoichiometric slabs in vacuum, at 0 K, with the film strained to the substrate. Indices are on the axes of each space group's standard setting. Each crystal was relaxed beforehand in r²SCAN+rVV10 in VASP. The learned potential PET-MAD ranked its faces and endings, and with D3 chose the arrangement, and but for magnetic metals and some other magnets set the film's thinning and inner displacements and each slab's far face, which DFT holds as they are. r²SCAN+rVV10 in our DFT code (PAW, 480 eV, dipole correction) relaxed up to 6 Å on each side of the interface, and the same atoms of each slab alone, for up to three pairs of endings. The values are those of the pair with the highest work of separation less the cost of its two cuts, which is the potential's less what the bare slabs gain in DFT.", "check_against_measurements": {"summary": "The works were compared with published values for 30 pairs. The 6 pairs of solid elements, whose values rest on estimated surface energies, were 0.27 J/m² off (root mean square), but the 24 of a metal on a carbide, nitride or boride, mostly measured as liquid drops and then raised by 28% (the median by which the solid metals' calculated surface energies exceed their liquids' measured surface tensions), were 1.3 J/m² too high on average, and their differences hardly beat predicting none (1.15 against 1.26 J/m²). The work functions of 41 faces, nearly all of elements, were 0.31 eV off, and 0.11 eV too low on average. Works between other compounds, and the distance, are unchecked. About a fifth of the library was added after this comparison: most of its magnets, ordered alloys and semimetals, every crystal of over 24 atoms, and those with Pr, Nd or a noble gas.", "properties": {"work of separation": {"bar": "missed, with an error in a change of 1.18 J/m², against a bar of 0.45 and 1.44 for predicting no change", "least_change_taken_as_resolved": "1.45 J/m²"}, "contact potential": {"bar": "missed, with an error in a change of 0.41 eV, against a bar of 0.30 and 0.82 for predicting no change", "least_change_taken_as_resolved": "0.45 eV"}}}, "warnings": ["The 4f electrons of Nd are held in the core, as for a trivalent atom, by pslibrary's PAW files with an added f projector that was set by agreement with VASP.", "Nothing tests how far the two crystals would react in time, or whether this interface could be grown. Other faces, endings or oxygen contents can give very different values."], "caution": "Some of these results are doubtful; see the notes after them.", "substrate": {"formula": "NdB6", "space_group": "Pm-3m", "lattice_lengths_A": [4.124, 4.124, 4.124], "face": "(111)", "cells_in_the_ending": 1, "outer_planes_before_relaxing": "B₃, Nd at 0.5 Å, B₃ at 1.0 Å, B₃ at 2.4 Å", "on_the_relaxed_bare_face": "each element's outermost atom lies at a depth of 0.0 Å for B and 0.5 Å for Nd", "bare_work_function_eV": 4.14}, "film": {"formula": "Ba2Nb5O9", "space_group": "P4/mmm", "lattice_lengths_A": [4.168, 4.168, 12.203], "face": "(001)", "cells_in_the_ending": 1, "outer_planes_before_relaxing": "NbO₂, Nb₂O at 2.1 Å", "on_the_relaxed_bare_face": "each element's outermost atom lies at a depth of 0.0 Å for O, 0.1 Å for Nb and 6.0 Å for Ba", "note": "The lattice lengths are the unstrained crystal's, and the bare levels the strained film's.", "bare_work_function_eV": 3.19}, "fit": "5 cells of Ba₂Nb₅O₉(001) on 3 of NdB₆(111), with [110] along [10-1], in 88.4 Å² and 185 atoms; the film is strained by +2.8% and −1.1% in the plane and −0.4% along its normal", "values": {"work_of_separation_J_per_m2": 1.01, "shortest_distance_across_A": 2.37, "contact_potential_eV": -0.96}, "standard_errors": {}, "definitions": {"work_of_separation_J_per_m2": "The energy to part the interface into two relaxed slabs, with the film still strained.", "shortest_distance_across_A": "The shortest distance between an atom of the substrate and one of the film.", "contact_potential_eV": "The film's work function less the substrate's, on the bare faces that join."}, "search": ["the learned potential PET-MAD, with D3's dispersion, relaxed 32 placings of 2 pairs of endings, and has a work of separation of 0.94 J/m² for this one", "NdB₆ ends, before relaxing and in one cell of its face, in B₃, Nd at 0.5 Å, B₃ at 1.0 Å, B₃ at 2.4 Å", "Ba₂Nb₅O₉ ends, before relaxing and in one cell of its face, in NbO₂, Nb₂O at 2.1 Å", "the potential has no spin, and was given La in place of Nd"], "other_endings": ["in the same DFT with Ba₂Nb₅O₉ ending in BaO, NbO₂ at 2.1 Å, which ranks 0.11 J/m² behind: contact potential −2.28 eV and work of separation 0.90 J/m², with a bare work function of 1.87 eV for Ba₂Nb₅O₉ and Ba–B nearest across (its joined cell's furthest atom, of Ba, moved 0.43 Å)"], "bonding": "shortest distance across 2.37 Å (O–B, the film's atom first); contacts within 1.17 times their covalent radii and 0.7 Å of both atoms' shortest: Nb–B 6.8 per nm² at 2.41–2.87 Å, O–Nd 4.5 per nm² at 2.57–2.96 Å, Nb–Nd 1.1 per nm² at 3.27 Å", "structure": {"cell_A": [[5.833, 0.0, 0.0], [-2.916, 15.153, 0.0], [0.0, 0.0, 36.0]], "symbols": "B B B Nd B B B B B B Nd B B B B B B Nd B B B B B B Nd B B B B B B Nd B B B B B B Nd B B B B B B Nd B B B B B B Nd B B B B B B Nd B B B B B B Nd B B B B B B Nd B B B B B B Nd B B B B B B Nd B B B B B B Nd B B B B B B Nd B B B Ba O Nb O O O Ba O O Nb Nb Nb O Nb O O Ba O Nb O O O Ba O O Nb Nb Nb O Nb O O Ba O Nb O O O Ba O O Nb Nb Nb O Nb O O Ba O Nb O O O Ba O O Nb Nb Nb O Nb O O Ba O Nb O O O Ba O O Nb Nb Nb O Nb O O", "substrate_atoms": 105, "positions_from_the_learned_potential_A": [[5.03, 0.46, 6.57], [2.92, 4.12, 6.57], [0.81, 0.46, 6.56], [-0.01, 3.37, 6.98], [3.78, 1.19, 7.31], [2.92, 2.67, 7.3], [2.06, 1.19, 7.31], [2.05, 2.19, 8.79], [2.92, 0.69, 8.79], [3.78, 2.18, 8.79], [2.92, 5.05, 9.34], [0.88, 2.86, 9.77], [-0.0, 4.38, 9.77], [4.95, 2.86, 9.77], [4.96, 3.87, 11.21], [0.0, 2.36, 11.21], [0.87, 3.87, 11.21], [2.92, 1.68, 11.73], [3.79, 4.55, 12.21], [-0.01, 1.01, 12.21], [2.04, 4.55, 12.21], [4.94, 0.5, 13.65], [2.9, 4.04, 13.64], [0.86, 0.5, 13.64], [-0.02, 3.36, 14.11], [3.75, 1.18, 14.64], [2.88, 2.68, 14.62], [2.02, 1.17, 14.63], [1.98, 2.19, 16.08], [2.88, 0.72, 16.12], [3.71, 2.2, 16.09], [2.82, 15.08, 16.57], [0.73, 2.91, 16.81], [-0.05, 4.33, 16.88], [4.92, 2.98, 16.84], [2.11, 5.51, 6.57], [0.0, 9.17, 6.57], [3.72, 5.52, 6.56], [2.91, 8.42, 6.98], [0.86, 6.24, 7.31], [0.0, 7.72, 7.3], [-0.86, 6.24, 7.31], [-0.87, 7.24, 8.79], [-0.0, 5.74, 8.79], [0.86, 7.24, 8.79], [0.0, 10.1, 9.34], [3.79, 7.91, 9.77], [2.91, 9.43, 9.77], [2.04, 7.91, 9.77], [2.04, 8.92, 11.21], [2.92, 7.41, 11.21], [3.79, 8.92, 11.21], [-0.0, 6.73, 11.73], [0.88, 9.59, 12.2], [2.91, 6.06, 12.21], [-0.87, 9.59, 12.2], [2.03, 5.56, 13.65], [0.01, 9.1, 13.64], [3.78, 5.56, 13.66], [2.93, 8.43, 14.14], [0.86, 6.24, 14.63], [0.01, 7.75, 14.63], [-0.87, 6.25, 14.64], [-0.85, 7.26, 16.09], [0.0, 5.76, 16.1], [0.88, 7.26, 16.11], [2.86, 5.12, 16.57], [3.75, 7.99, 16.82], [2.98, 9.4, 16.88], [2.13, 7.97, 16.87], [-0.8, 10.57, 6.57], [2.92, 14.23, 6.57], [0.81, 10.57, 6.56], [-0.01, 13.47, 6.98], [-2.06, 11.29, 7.31], [2.92, 12.77, 7.3], [2.06, 11.29, 7.31], [2.05, 12.29, 8.79], [2.92, 10.79, 8.79], [-2.05, 12.29, 8.79], [-2.91, 15.15, 9.34], [0.88, 12.97, 9.77], [-0.0, 14.48, 9.77], [-0.88, 12.97, 9.77], [-0.87, 13.97, 11.21], [0.0, 12.46, 11.21], [0.87, 13.97, 11.21], [2.92, 11.79, 11.73], [-2.05, 14.66, 12.2], [0.0, 11.11, 12.2], [2.04, 14.66, 12.2], [-0.86, 10.6, 13.64], [2.92, 14.14, 13.63], [0.88, 10.6, 13.64], [0.03, 13.44, 14.1], [-2.03, 11.28, 14.59], [2.94, 12.78, 14.58], [2.07, 11.28, 14.59], [2.09, 12.29, 16.03], [2.95, 10.81, 16.06], [-2.02, 12.28, 16.04], [0.15, 10.11, 16.72], [0.85, 13.01, 16.81], [-0.02, 14.41, 16.86], [-0.79, 13.01, 16.76], [1.23, 3.98, 29.28], [4.13, 3.96, 29.44], [4.14, 3.97, 27.47], [2.68, 2.45, 27.49], [2.68, 5.49, 27.49], [4.13, 3.97, 25.5], [1.22, 3.98, 25.35], [2.69, 2.46, 23.52], [2.68, 5.49, 23.44], [4.14, 3.99, 23.37], [2.67, 2.42, 21.39], [2.68, 5.51, 21.27], [1.24, 3.98, 21.43], [4.26, 3.92, 19.34], [2.76, 2.48, 19.33], [2.7, 5.47, 19.15], [1.23, 10.04, 29.28], [-1.7, 10.02, 29.44], [-1.69, 10.03, 27.47], [2.68, 8.52, 27.49], [2.68, 11.55, 27.49], [-1.7, 10.03, 25.5], [1.22, 10.04, 25.35], [2.68, 8.52, 23.54], [2.68, 11.56, 23.48], [-1.69, 10.05, 23.35], [2.67, 8.53, 21.41], [2.68, 11.51, 21.33], [1.19, 10.04, 21.42], [-1.84, 10.0, 19.33], [2.6, 8.54, 19.43], [2.6, 11.55, 19.26], [4.14, 7.01, 29.28], [1.21, 6.99, 29.44], [1.22, 7.0, 27.47], [-0.24, 5.48, 27.49], [-0.23, 8.52, 27.49], [1.22, 7.0, 25.5], [4.14, 7.01, 25.35], [-0.24, 5.49, 23.48], [-0.24, 8.53, 23.47], [1.22, 7.0, 23.36], [-0.2, 5.52, 21.33], [-0.25, 8.51, 21.31], [4.13, 7.0, 21.4], [1.2, 7.03, 19.28], [-0.22, 5.51, 19.27], [-0.24, 8.55, 19.22], [4.14, 0.95, 29.28], [1.21, 0.93, 29.44], [1.22, 0.94, 27.47], [2.68, 14.58, 27.49], [-0.23, 2.46, 27.49], [1.22, 0.94, 25.5], [4.14, 0.95, 25.35], [2.68, 14.56, 23.44], [-0.24, 2.46, 23.54], [1.22, 0.92, 23.36], [2.72, 14.62, 21.26], [-0.18, 2.43, 21.42], [4.15, 0.93, 21.44], [1.33, 1.04, 19.38], [2.69, 14.62, 19.15], [-0.18, 2.45, 19.41], [-1.69, 13.07, 29.28], [1.21, 13.06, 29.44], [1.22, 13.06, 27.47], [-0.24, 11.55, 27.49], [-0.23, 14.58, 27.49], [1.22, 13.06, 25.5], [-1.69, 13.07, 25.35], [-0.24, 11.56, 23.45], [-0.24, 14.57, 23.5], [1.22, 13.06, 23.34], [-0.28, 11.54, 21.28], [-0.27, 14.61, 21.36], [-1.71, 13.07, 21.33], [1.13, 13.05, 19.14], [-0.26, 11.44, 19.2], [-0.19, 14.65, 19.34]], "relaxed_positions_A": [[5.03, 0.46, 6.57], [2.92, 4.12, 6.57], [0.81, 0.46, 6.56], [-0.01, 3.37, 6.98], [3.78, 1.19, 7.31], [2.92, 2.67, 7.3], [2.06, 1.19, 7.31], [2.05, 2.19, 8.79], [2.92, 0.69, 8.79], [3.78, 2.18, 8.79], [2.92, 5.05, 9.34], [0.88, 2.86, 9.77], [-0.0, 4.38, 9.77], [4.95, 2.86, 9.77], [4.96, 3.87, 11.21], [0.0, 2.36, 11.21], [0.87, 3.87, 11.21], [2.92, 1.68, 11.73], [3.79, 4.55, 12.19], [-0.0, 1.02, 12.18], [2.04, 4.54, 12.18], [4.95, 0.5, 13.63], [2.91, 4.03, 13.61], [0.87, 0.49, 13.62], [-0.02, 3.35, 14.08], [3.78, 1.17, 14.6], [2.91, 2.69, 14.58], [2.03, 1.15, 14.6], [1.99, 2.2, 16.0], [2.89, 0.71, 16.08], [3.74, 2.2, 16.06], [2.8, 15.04, 16.48], [0.75, 2.88, 16.81], [-0.01, 4.32, 16.88], [4.94, 2.96, 16.85], [2.11, 5.51, 6.57], [0.0, 9.17, 6.57], [3.72, 5.52, 6.56], [2.91, 8.42, 6.98], [0.86, 6.24, 7.31], [0.0, 7.72, 7.3], [-0.86, 6.24, 7.31], [-0.87, 7.24, 8.79], [-0.0, 5.74, 8.79], [0.86, 7.24, 8.79], [0.0, 10.1, 9.34], [3.79, 7.91, 9.77], [2.91, 9.43, 9.77], [2.04, 7.91, 9.77], [2.04, 8.92, 11.21], [2.92, 7.41, 11.21], [3.79, 8.92, 11.21], [0.0, 6.73, 11.73], [0.88, 9.58, 12.18], [2.91, 6.07, 12.19], [-0.88, 9.59, 12.18], [2.03, 5.55, 13.61], [0.0, 9.08, 13.61], [3.78, 5.56, 13.63], [2.91, 8.43, 14.12], [0.86, 6.21, 14.59], [0.0, 7.74, 14.59], [-0.9, 6.24, 14.61], [-0.86, 7.25, 16.06], [0.0, 5.74, 16.06], [0.88, 7.26, 16.03], [2.85, 5.16, 16.5], [3.74, 7.97, 16.83], [2.97, 9.4, 16.86], [2.11, 7.96, 16.86], [-0.8, 10.57, 6.57], [2.92, 14.23, 6.57], [0.81, 10.57, 6.56], [-0.01, 13.47, 6.98], [-2.06, 11.29, 7.31], [2.92, 12.77, 7.3], [2.06, 11.29, 7.31], [2.05, 12.29, 8.79], [2.92, 10.79, 8.79], [-2.05, 12.29, 8.79], [-2.91, 15.15, 9.34], [0.88, 12.97, 9.77], [-0.0, 14.48, 9.77], [-0.88, 12.97, 9.77], [-0.87, 13.97, 11.21], [0.0, 12.46, 11.21], [0.87, 13.97, 11.21], [2.92, 11.79, 11.73], [-2.04, 14.65, 12.18], [0.0, 11.11, 12.17], [2.04, 14.65, 12.18], [-0.87, 10.6, 13.61], [2.91, 14.13, 13.59], [0.88, 10.59, 13.6], [0.03, 13.43, 14.03], [-2.03, 11.26, 14.56], [2.93, 12.78, 14.54], [2.06, 11.26, 14.55], [2.06, 12.29, 15.97], [2.94, 10.78, 16.01], [-2.05, 12.28, 16.0], [0.15, 10.09, 16.58], [0.8, 13.01, 16.72], [-0.04, 14.41, 16.85], [-0.82, 13.01, 16.74], [1.26, 4.03, 29.14], [4.16, 4.02, 29.29], [4.17, 4.03, 27.33], [2.71, 2.51, 27.34], [2.71, 5.54, 27.34], [4.16, 4.02, 25.36], [1.25, 4.03, 25.21], [2.71, 2.51, 23.38], [2.71, 5.55, 23.3], [4.17, 4.04, 23.22], [2.72, 2.51, 21.26], [2.73, 5.54, 21.14], [1.27, 4.04, 21.27], [4.29, 3.98, 19.2], [2.78, 2.54, 19.21], [2.73, 5.5, 19.04], [1.26, 10.09, 29.14], [-1.67, 10.08, 29.29], [-1.67, 10.09, 27.33], [2.71, 8.57, 27.34], [2.71, 11.6, 27.34], [-1.67, 10.08, 25.36], [1.25, 10.09, 25.21], [2.71, 8.58, 23.41], [2.71, 11.61, 23.34], [-1.66, 10.1, 23.21], [2.7, 8.58, 21.29], [2.68, 11.61, 21.21], [1.23, 10.09, 21.27], [-1.82, 10.05, 19.18], [2.67, 8.55, 19.31], [2.65, 11.61, 19.16], [4.17, 7.06, 29.14], [1.24, 7.05, 29.29], [1.25, 7.06, 27.33], [-0.21, 5.54, 27.34], [-0.21, 8.57, 27.34], [1.25, 7.05, 25.36], [4.17, 7.06, 25.21], [-0.21, 5.55, 23.35], [-0.21, 8.58, 23.34], [1.25, 7.05, 23.21], [-0.19, 5.55, 21.21], [-0.22, 8.58, 21.2], [4.17, 7.06, 21.25], [1.24, 7.1, 19.1], [-0.17, 5.57, 19.18], [-0.2, 8.62, 19.12], [4.17, 1.0, 29.14], [1.24, 0.99, 29.29], [1.25, 1.0, 27.33], [2.71, 14.63, 27.34], [-0.21, 2.51, 27.34], [1.25, 0.99, 25.36], [4.17, 1.0, 25.21], [2.71, 14.63, 23.3], [-0.2, 2.51, 23.41], [1.25, 0.98, 23.22], [2.71, 14.63, 21.13], [-0.19, 2.51, 21.3], [4.18, 0.99, 21.28], [1.34, 1.11, 19.2], [2.7, 14.69, 19.04], [-0.18, 2.48, 19.31], [-1.66, 13.12, 29.14], [1.24, 13.11, 29.29], [1.25, 13.12, 27.33], [-0.21, 11.6, 27.34], [-0.21, 14.64, 27.34], [1.25, 13.12, 25.36], [-1.66, 13.13, 25.21], [-0.21, 11.61, 23.32], [-0.2, 14.63, 23.34], [1.25, 13.12, 23.19], [-0.23, 11.61, 21.17], [-0.2, 14.62, 21.2], [-1.68, 13.12, 21.21], [1.18, 13.12, 19.1], [-0.21, 11.5, 19.12], [-0.21, 14.71, 19.19]], "largest_force_eV_per_A": 0.198}, "notes_on_the_results": {"warnings": ["Relaxation hadn't settled in the joined cell (0.20 eV/Å)."]}, "run_times": ["structure search with the learned potential PET-MAD and D3 (185 atoms): 328 s on 16 vCPUs (Intel Xeon).", "r²SCAN+rVV10 relaxation of a slab in our DFT code, 2 runs (105 to 185 atoms): 165 to 1,033 s each on 16 vCPUs (Intel Xeon).", "r²SCAN+rVV10 single point of a slab in our DFT code, 2 runs (105 to 185 atoms): 66 to 568 s each on 16 vCPUs (Intel Xeon).", "r²SCAN+rVV10 relaxation of a slab in our DFT code, 5 runs (80 to 185 atoms): 338 to 9,854 s each on 16 vCPUs (AMD EPYC, Intel Xeon).", "r²SCAN+rVV10 single point of a slab in our DFT code, 3 runs (80 to 185 atoms): 263 to 3,873 s each on 16 vCPUs (AMD EPYC, Intel Xeon)."]}